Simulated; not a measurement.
{"material": "amorphous Hf₉₀Al₁₀ oxide", "family": "amorphous high-κ oxides", "design": {"base": "Hf", "second": "Al", "second_percent": 10, "third": null, "third_percent": 0, "fourth": null, "fourth_percent": 0, "nitrogen": 0}, "nominal_atomic_percent": {"Al": 3.39, "Hf": 30.51, "O": 66.1}, "method": "One cell of this glass, which learned potentials quenched from the melt and DFT then relaxed. One cell's values scatter about the glass's. Springs kept the hot anions from pairing. So fast a quench leaves more disorder than a real glass has, and the composition may really crystallise or unmix. VASP then calculated the cells in r²SCAN+rVV10 at one k-point, without spin. A cell counts as relaxed if no force is over 0.15 eV/Å. A learned potential proposes how the ions follow a strain or a field, and directions in which it slides are pinned. That can leave one cell's modulus a fifth too high. The moduli are Voigt's averages, an upper bound. Neighbours are counted within 1.32 times the cation's usual distance to its three nearest anions, and their means are over the cations. The mean bond length averages each kind of bond's median. The formation energy is from the elements' crystals and molecules, whose runs had their own cutoff and k-meshes, with no correction. The electrons' responses are plain r²SCAN's. The spectrum is of independent electrons on a finer mesh, with the empty bands raised by HSE06's shift. Tauc's line is fitted where α is 30,000 to 200,000 per cm, and no gap is given where it ends well below the cells' lowest transitions. The index is at 633 nm, from ε∞ in a finite field, with that spectrum's dispersion.", "check_against_measurements": {"summary": "Against measurements on dense films and bulk glasses of oxides and oxynitrides, this method's mean error, and its root-mean-square error in a change, were: density 1% low and 5% (45 cases); Young's modulus 18% low and 21% (29 cases); index 1% high and 3% (34 cases); dielectric constant κ 3% low and 37% (76 cases); Tauc gap 13% low and 23% (31 cases, and 1 with no value). Over amorphous materials of all sorts, they were 1% high and 2% for 50 bond lengths, and 1% high and 13% for 53 coordination numbers. No formation energy or thermal conductivity was compared.", "properties": {"density": {"bar": "met", "least_change_taken_as_resolved": "12%"}, "Young's modulus": {"bar": "missed, with an error in a change of 21% (23% among films), against a bar of 11% and 64% for predicting no change", "least_change_taken_as_resolved": "26%"}, "refractive index": {"bar": "missed, with an error in a change of 4.1% among films, against a bar of 3.5% and 19% for predicting no change", "least_change_taken_as_resolved": "7%"}, "dielectric constant κ": {"bar": "missed, with an error in a change of 37% (45% among films), against a bar of 15% and 90% for predicting no change", "least_change_taken_as_resolved": "57%"}, "Tauc gap": {"bar": "missed, with an error in a change of 23%, against a bar of 9% and 39% for predicting no change", "least_change_taken_as_resolved": "26%"}, "mean bond length": {"bar": "missed, with an error in a change of 2.7% among films, against a bar of 2% and 22% for predicting no change", "least_change_taken_as_resolved": "4%"}, "mean coordination number": {"bar": "missed, with an error in a change of 13% (15% among films), against a bar of 10% and 69% for predicting no change", "least_change_taken_as_resolved": "17%"}}}, "atoms_in_the_cell": {"Al": 4, "Hf": 30, "O": 66}, "density_g_per_cm3": 8.813, "youngs_modulus_gpa": 142.17, "mean_coordination": 6.176, "mean_bond_length_angstrom": 2.086, "formation_energy_ev_per_atom": -3.678, "static_dielectric_constant": 16.578, "refractive_index": 2.043, "tauc_gap_ev": 5.542, "bulk_modulus_gpa": 116.357, "shear_modulus_gpa": 54.834, "electronic_dielectric_constant": 4.061, "hse06_gap_between_levels_at_gamma_ev": 5.451, "failures": [], "structure_from_the_learned_potential": {"cubic_cell_side_angstrom": 10.743, "positions_angstrom": {"Al": [[7.849, 7.656, 3.778], [2.547, 2.812, 0.567], [0.17, 4.319, 4.653], [4.174, 5.398, 0.102]], "Hf": [[10.079, 7.481, 9.294], [4.493, 7.245, 2.811], [3.669, 1.159, 8.548], [8.806, 10.735, 6.824], [9.429, 5.297, 1.663], [9.811, 7.238, 6.156], [3.737, 10.452, 1.209], [6.937, 0.168, 3.029], [4.496, 7.001, 8.167], [1.023, 10.279, 4.229], [0.48, 2.332, 6.976], [8.172, 2.954, 4.416], [7.369, 6.153, 9.293], [9.118, 8.967, 1.446], [1.755, 7.327, 0.474], [5.544, 1.542, 5.631], [1.305, 7.17, 3.648], [5.29, 3.765, 2.94], [6.062, 1.868, 0.217], [9.133, 2.767, 9.514], [10.158, 1.888, 1.73], [4.274, 9.22, 5.717], [1.329, 9.293, 7.173], [2.267, 2.262, 3.405], [1.67, 4.668, 8.626], [0.76, 10.516, 10.224], [6.275, 5.803, 5.409], [6.81, 9.661, 9.829], [5.692, 3.888, 8.052], [3.129, 3.943, 5.788]], "O": [[10.605, 3.837, 8.561], [10.712, 6.064, 4.701], [1.931, 2.19, 5.54], [9.283, 3.457, 0.713], [10.24, 10.639, 1.255], [2.721, 1.168, 10.68], [5.41, 0.749, 1.792], [4.704, 0.135, 7.011], [0.706, 8.411, 5.326], [8.542, 7.046, 2.278], [9.882, 3.229, 5.654], [3.418, 6.846, 10.08], [3.235, 7.942, 4.28], [2.143, 2.649, 8.315], [4.719, 8.783, 1.675], [3.695, 2.891, 1.915], [2.306, 9.322, 0.273], [6.342, 2.105, 3.782], [2.814, 4.296, 10.424], [9.544, 1.56, 7.901], [4.861, 5.525, 1.727], [4.497, 5.143, 4.591], [2.499, 10.159, 5.597], [6.278, 5.771, 7.462], [6.56, 3.512, 6.138], [8.235, 9.329, 3.396], [0.377, 6.205, 1.854], [8.161, 6.572, 5.147], [7.423, 10.073, 1.123], [4.103, 2.593, 4.434], [3.664, 5.111, 7.595], [0.509, 8.791, 2.878], [8.959, 8.955, 5.997], [2.64, 0.215, 2.892], [4.997, 10.735, 10.031], [8.498, 1.504, 2.912], [8.731, 6.766, 7.927], [0.132, 0.203, 6.162], [1.99, 0.01, 8.474], [1.209, 2.832, 1.687], [6.155, 7.327, 3.885], [8.96, 5.908, 10.489], [0.029, 8.418, 0.228], [5.457, 5.311, 9.674], [8.35, 8.346, 10.281], [4.37, 2.614, 7.012], [7.056, 4.57, 3.815], [1.861, 4.248, 4.046], [5.218, 7.532, 6.276], [7.459, 10.177, 8.12], [0.521, 7.387, 7.607], [2.652, 6.758, 2.132], [7.704, 1.341, 10.092], [1.303, 4.484, 6.563], [0.382, 1.317, 3.546], [6.02, 7.852, 9.221], [7.674, 1.12, 5.61], [10.52, 9.539, 8.685], [0.848, 6.17, 9.811], [9.732, 3.929, 3.256], [3.183, 8.411, 7.499], [10.695, 1.614, 10.366], [4.918, 2.596, 9.485], [6.408, 3.403, 1.316], [5.523, 10.404, 4.541], [7.546, 3.996, 8.94]]}}, "structure_relaxed_by_dft": {"cubic_cell_side_angstrom": 10.709, "positions_angstrom": {"Al": [[7.851, 7.678, 3.812], [2.537, 2.81, 0.549], [0.197, 4.281, 4.693], [4.146, 5.386, 0.103]], "Hf": [[10.042, 7.448, 9.28], [4.49, 7.203, 2.817], [3.649, 1.165, 8.513], [8.78, 10.679, 6.791], [9.373, 5.277, 1.696], [9.791, 7.182, 6.155], [3.728, 10.409, 1.191], [6.907, 0.176, 3.021], [4.482, 6.982, 8.151], [1.022, 10.229, 4.19], [0.487, 2.276, 6.97], [8.16, 2.937, 4.407], [7.333, 6.136, 9.273], [9.09, 8.939, 1.446], [1.743, 7.307, 0.495], [5.523, 1.544, 5.606], [1.309, 7.103, 3.65], [5.29, 3.758, 2.921], [6.037, 1.866, 0.211], [9.103, 2.761, 9.48], [10.128, 1.89, 1.726], [4.264, 9.198, 5.704], [1.327, 9.255, 7.135], [2.27, 2.254, 3.382], [1.645, 4.682, 8.577], [0.747, 10.486, 10.18], [6.264, 5.808, 5.391], [6.792, 9.642, 9.81], [5.669, 3.876, 8.024], [3.119, 3.946, 5.757]], "O": [[10.557, 3.828, 8.512], [10.665, 6.02, 4.698], [1.927, 2.187, 5.506], [9.251, 3.451, 0.713], [10.209, 10.61, 1.243], [2.707, 1.166, 10.629], [5.375, 0.764, 1.789], [4.683, 0.142, 6.996], [0.698, 8.365, 5.305], [8.521, 7.044, 2.306], [9.851, 3.182, 5.658], [3.396, 6.832, 10.051], [3.225, 7.902, 4.279], [2.133, 2.669, 8.273], [4.709, 8.749, 1.678], [3.698, 2.893, 1.885], [2.301, 9.294, 0.24], [6.326, 2.104, 3.764], [2.794, 4.291, 10.374], [9.514, 1.52, 7.894], [4.87, 5.511, 1.711], [4.494, 5.149, 4.55], [2.489, 10.125, 5.567], [6.247, 5.756, 7.438], [6.548, 3.482, 6.123], [8.239, 9.337, 3.395], [0.364, 6.174, 1.866], [8.14, 6.538, 5.147], [7.389, 10.048, 1.13], [4.101, 2.604, 4.41], [3.624, 5.11, 7.556], [0.529, 8.732, 2.844], [8.923, 8.893, 5.958], [2.64, 0.206, 2.875], [4.97, 10.707, 10.001], [8.473, 1.504, 2.898], [8.703, 6.72, 7.91], [0.126, 0.186, 6.126], [1.945, 0.055, 8.407], [1.216, 2.824, 1.679], [6.152, 7.345, 3.892], [8.91, 5.902, 10.491], [0.026, 8.397, 0.232], [5.414, 5.302, 9.627], [8.329, 8.336, 10.247], [4.345, 2.612, 6.981], [7.05, 4.565, 3.794], [1.871, 4.251, 4.018], [5.208, 7.515, 6.266], [7.421, 10.136, 8.078], [0.54, 7.336, 7.599], [2.656, 6.711, 2.128], [7.679, 1.318, 10.053], [1.27, 4.469, 6.502], [0.386, 1.308, 3.532], [5.999, 7.831, 9.216], [7.648, 1.099, 5.581], [10.476, 9.499, 8.643], [0.83, 6.138, 9.81], [9.728, 3.898, 3.265], [3.176, 8.402, 7.48], [10.666, 1.624, 10.328], [4.89, 2.597, 9.451], [6.418, 3.396, 1.304], [5.489, 10.377, 4.519], [7.511, 3.983, 8.925]]}}, "run_times": ["melt and quench on the learned potential PET-MAD-S 1.6, 4 runs (98 to 103 atoms): 4,398 to 9,677 s each on 4 vCPUs (AMD EPYC, Intel Xeon).", "r²SCAN+rVV10 relaxation in VASP, 6 runs (98 to 103 atoms): 314 to 694 s each on 16 vCPUs (AMD EPYC, Intel Xeon).", "r²SCAN response to a field in VASP, 4 runs (98 to 100 atoms): 791 to 1,799 s each on 16 vCPUs (AMD EPYC, Intel Xeon).", "r²SCAN+rVV10 force constants in VASP, 4 runs (98 to 100 atoms): 533 to 1,133 s each on 16 vCPUs (AMD EPYC, Intel Xeon).", "r²SCAN+rVV10 elastic constants in VASP, 6 runs (98 to 103 atoms): 902 to 1,837 s each on 16 vCPUs (AMD EPYC).", "HSE06 levels in VASP, 4 runs (98 to 100 atoms): 159 to 302 s each on 16 vCPUs (AMD EPYC, Intel Xeon).", "r²SCAN optical spectrum in VASP, 4 runs (98 to 100 atoms): 512 to 559 s each on 16 vCPUs (AMD EPYC, Intel Xeon).", "melt and quench on the learned potential PET-MAD-S 1.6 (with VASP's single points, to correct its pressure), 2 runs (98 to 100 atoms): 6,130 to 6,383 s each on 4 vCPUs (AMD EPYC)."]}